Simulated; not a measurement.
{"formula": "NaNb3Cl8", "space_group": "R-3m", "property": "relaxed structure and formation energy", "method": {"name": "r²SCAN", "program": "dft", "known_error": "On oxides and halides in our tests, it missed measured formation enthalpies by 0.07 eV per atom and volumes by 1% on average. Its competing phases and elements may have used any of our builds. Put on one zero, their energies agreed within 0.13 meV per atom in nine of ten, but about one magnetic run in fifty ended in another state."}, "notes": ["A learned potential took the relaxation's first steps, and DFT finished it. No distortion of lower symmetry was looked for, except any that an order of spins or orbitals brings, so the crystal may be unstable against one.", "The hull is built from a list of measured and predicted phases of these elements, in the same method. Most of those were relaxed by a learned potential and then loosely by DFT, which in a few left the potential's cell as it was.", "In our tests the cohesive energies of 22 transition metals missed by 0.4 eV per atom on average, and a compound carries its elements' errors in proportion.", "A label such as Na1 counts that element's sites, in the structure's order.", "The formation energy is relative to bcc Na, bcc Nb and Cl₂ molecules.", "Our list of phases has no other structure of this formula, so none was compared.", "r²SCAN can choose the wrong magnetic order, or give one to a crystal that really has none."], "caution": "Some of these results are doubtful; see the notes after them.", "values": {"formation_energy_eV_per_atom": -1.602, "energy_above_hull_meV_per_atom": 35, "cohesive_energy_eV_per_atom": 4.16, "band_gap_eV": 1.1, "gap_is_direct": true, "least_direct_gap_eV": 1.1, "density_g_per_cm3": 3.44, "volume_Å3_per_atom": 23.55, "magnetic_order": "antiferromagnetic", "kind_of_order_is_decided_in_this_method": true, "net_moment_μB_per_formula_unit": 0.0, "dimensions_of_bonding": 3, "is_polar": false, "nearest_neighbours_Å": {"Nb–Cl": 2.45, "Na–Cl": 2.77}, "neighbours": {"Na1": "6 Cl at 2.79 Å", "Na2": "6 Cl at 2.77 Å [NaCl₆ octahedron, angles 77 to 103°]", "Nb": "6 Cl at 2.45 to 2.69 Å and 2 Nb at 2.75 Å [NbCl₆ octahedron, angles 79 to 111°]", "Cl1": "3 Nb at 2.45 Å", "Cl2": "3 Nb at 2.69 Å", "Cl3": "2 Nb at 2.59 Å and 1 Na at 2.77 Å", "Cl4": "2 Nb at 2.48 Å (67° apart) and 1 Na at 2.79 Å"}, "lowest_mixture_of_other_formulas": [{"formula": "Nb3Cl7", "space_group": "Cmce", "share_of_atoms": 0.833, "formation_energy_eV_per_atom": -1.545, "structure_is_from": "the Materials Project"}, {"formula": "NaCl", "space_group": "Fm-3m", "share_of_atoms": 0.167, "formation_energy_eV_per_atom": -2.098, "structure_is_from": "the Materials Project"}], "energy_above_that_mixture_meV_per_atom": 35}, "structure": {"cell": {"a": 6.811, "c": 42.197}, "sites": [["Na", "3a", 0, 0, 0], ["Na", "3b", 0, 0, 0.5], ["Nb", "18h", 0.1347, 0.8653, 0.0882], ["Cl", "6c", 0, 0, 0.1324], ["Cl", "6c", 0, 0, 0.3903], ["Cl", "18h", 0.1648, 0.8352, 0.2122], ["Cl", "18h", 0.1646, 0.8354, 0.9524]], "relaxed_in": "r²SCAN", "before_relaxation": {"source": "a calculated one from the Materials Cloud three-dimensional crystals database, as copied in the data set Massive Atomic Diversity", "space_group": "R-3m", "cell": {"a": 6.705, "c": 42.578}, "sites": [["Na", "3a", 0, 0, 0], ["Na", "3b", 0, 0, 0.5], ["Nb", "18h", 0.1361, 0.8639, 0.0884], ["Cl", "6c", 0, 0, 0.1315], ["Cl", "6c", 0, 0, 0.3911], ["Cl", "18h", 0.1641, 0.8359, 0.2125], ["Cl", "18h", 0.1642, 0.8358, 0.9515]]}}, "notes_on_the_results": {"notes": ["Through its 6 Cl, each Na shares edges with 6 Nb. Through its 6 Cl, Nb shares edges with 2 Na and 4 Nb.", "In its magnetic order, a distortion shifts atoms by up to 0.02 Å, which is averaged out in the structure that is given.", "The band gap is direct, at Γ. The conduction bands are as low at the zone-boundary point k = (0, 0, 1.5), to within 0.01 eV. Here k is in the reciprocal axes of the conventional cell.", "Without a U, the gap in r²SCAN of a compound with moments on an open d shell can be several times too narrow."]}, "run_times": {"relaxation_and_ground_state": ["The learned potential PET-MAD, first guess at the structure, which DFT may not use (24 atoms): 26 s on 4 vCPUs (AMD EPYC).", "r²SCAN single point, 8 runs (24 atoms): from 9 s (16 k-points, light settings) to 45 s (16 k-points, spin-polarised, light settings) on 4 vCPUs (AMD EPYC), summing to 3.3 min.", "r²SCAN single point, 12 runs: from 9 s (48 atoms, 16 k-points, spin-polarised, light settings) to 80 s (24 atoms, 128 k-points, spin-polarised) on 16 vCPUs (AMD EPYC), summing to 5.3 min.", "r²SCAN relaxation, 7 runs: from 9 s (24 atoms, 25 k-points, 6 steps) to 58 s (24 atoms, 100 k-points, spin-polarised, 7 steps) on 16 vCPUs (AMD EPYC), summing to 3.8 min.", "r²SCAN single point with band energies, 2 runs (24 atoms, 128 k-points, spin-polarised): 78 s (bands at 11 k-points) and 87 s (bands at 52 k-points) on 16 vCPUs (AMD EPYC).", "Together these used 3.4 vCPU-hours."]}}